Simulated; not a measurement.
{"formula": "RbBi2Cl7", "space_group": "Cmmm", "property": "band gap", "method": {"name": "HSE06, without phonons or spin–orbit coupling, but for the values that name the coupling", "program": "dft", "known_error": "In our tests on 56 compounds of Tl, Pb or Bi, HSE06 without spin–orbit coupling missed the measured gap by 0.5 eV on average, and was usually too wide."}, "notes": ["The change that spin–orbit coupling makes to the gap is from HSE06 made self-consistent with it.", "In our tests on 16 gaps under 4 eV, HSE06 with the coupling was 0.2 eV narrower than measured on average, and it can be 1 eV narrower in an ionic crystal.", "Coordinates of k are in the reciprocal axes of the conventional cell."], "caution": "The crystal's structure or ground state is in some doubt; see the notes after the results.", "structure": {"cell": {"a": 8.647, "b": 13.656, "c": 5.359}, "sites": [["Rb", "2a", 0, 0, 0], ["Bi", "4j", 0, 0.298, 0.5], ["Cl", "2c", 0.5, 0, 0.5], ["Cl", "4i", 0, 0.2762, 0], ["Cl", "8q", 0.1875, 0.135, 0.5]], "relaxed_in": "r²SCAN+rVV10", "starting_structure": "a calculated one from the Alexandria database"}, "values": {"band_gap_eV": 2.65, "gap_type": "indirect", "valence_top_at": "zone-boundary point k = (0.5, 0.5, 0.5)", "conduction_bottom_at": "zone-boundary point k = (0, 0, 0.5)", "least_direct_gap_eV": 2.95, "least_direct_gap_at": "zone-boundary point k = (0.5, 0.5, 0.5)", "band_gap_with_spin_orbit_eV": 2.04, "least_direct_gap_with_spin_orbit_eV": 2.12}, "ground_state": {"method": "r²SCAN+rVV10", "program": "dft", "energy_above_hull_meV_per_atom": 57, "band_gap_eV": 2.21, "band_gap_with_spin_orbit_eV": 1.64, "magnetic_order": "none"}, "notes_on_the_results": {"notes": ["The remaining notes are on the crystal's structure and ground state.", "The crystal lies 57 meV per atom above another structure of this formula, one built by analogy with a form of TlBi₂Cl₇, in space group P-1."]}, "run_times": {"this_property": ["HSE06 single point with band energies, 2 runs (10 atoms): 6 s (12 k-points, bands at 2 k-points) and 21 s (45 k-points, bands at 6 k-points) on 16 vCPUs (AMD EPYC).", "HSE06+SOC single point with band energies (10 atoms, 12 k-points, bands at 2 k-points): 42 s on 16 vCPUs (Intel Xeon).", "Together these used 18 vCPU-minutes."]}}